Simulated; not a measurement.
{"formula": "YCo3B2", "space_group": "P6/mmm", "property": "sound speeds, the Debye temperature, and rough estimates of the thermal conductivity", "method": {"name": "Christoffel's equation for sound, starting from the crystal as relaxed in r²SCAN+D4", "program": "dft", "run_in": "r²SCAN+D4", "by_quantity": ["Debye temperature, longitudinal speed of sound, transverse speed of sound: r²SCAN+D4, from the elastic constants"], "in_general": "The elastic constants, from strained cells in the ground state's own method, give the speeds and the Debye temperature. Cahill's model gives the conductivity of a glass, and Slack's formula a rough one for the crystal, with no scattering calculated and the anharmonicity guessed from Poisson's ratio. In our test on 51 measured crystals, with r²SCAN's elastic constants, Slack's was typically off by a factor of 2.6, either way. The ground state's own program gives the stresses. Our own scripts fit the elastic constants to them, and apply the published formulas."}, "structure": {"cell": {"a": 5.017, "c": 2.933}, "sites": [["Y", "1a", 0, 0, 0], ["Co", "3g", 0.5, 0, 0.5], ["B", "2c", "1/3", "2/3", 0]], "relaxed_in": "r²SCAN+D4", "starting_structure": "a measured one from the Crystallography Open Database"}, "values": {"longitudinal_sound_speed_of_a_polycrystal_in_km/s": 7.33, "shear_sound_speed_of_a_polycrystal_in_km/s": 4.37, "Debye_mean_of_the_sound_speeds_in_km/s": 4.83, "highest_sound_speed_in_any_direction_in_km/s": 7.46, "lowest_sound_speed_in_any_direction_in_km/s": 4.01, "acoustic_impedance_of_a_polycrystal_in_MRayl": 54.7, "Debye_temperature_from_the_elastic_constants_in_K": 653, "least_lattice_thermal_conductivity_at_300_K_by_Cahill's_model_in_W/(m_K)": 1.42, "lattice_thermal_conductivity_at_300_K_by_Slack's_formula_in_W/(m_K)": null}, "notes_on_the_results": {"notes": ["Sound, from the elastic constants by the DFT code's r²SCAN+D4: in a polycrystal 7.33 km/s lengthwise and 4.37 in shear, from a bulk modulus of 212 GPa, a shear modulus of 142 GPa and a density of 7.46 g/cm³. Its acoustic impedance is 54.7 MRayl.", "The three waves' speeds in km/s are 7.43, 4.57 and 4.46 along a; 6.77, 4.46 and 4.46 along c. Over all directions they range from 4.01 to 7.46.", "Debye temperature: 653 K, from a mean speed of 4.83 km/s, which is over the single crystal's directions and weights the slowest waves most.", "Cahill's model gives 1.42 W/(m K) at 300 K for the conductivity that its lattice would have as a glass, which is roughly the least that it could have.", "In r²SCAN+D4 it is a metal, whose electrons carry and scatter heat, so Slack's estimate is left out.", "A scan of these strained cells with the program dftd4 found no sharp step in D4."]}, "run_times": {"this_calculation": ["r²SCAN+D4 relaxation in a fixed cell for the elastic constants, 7 runs (12 atoms, 2,576 k-points, spin-polarised): from 2.5 min (3 steps) to 16 min (5 steps) on 16 vCPUs, summing to 57 min.", "dftd4, D4 dispersion coefficients under strain (12 atoms): 2 s on 4 vCPUs (AMD EPYC).", "Together these used 15 vCPU-hours."]}}